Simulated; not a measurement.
{"formula": "Sr2CaAsN", "space_group": "Imma", "property": "effective masses", "method": {"name": "r²SCAN+rVV10 without spin–orbit coupling or phonons, as the bare bands' conductivity masses, averaged over each edge's carriers at 300 K", "program": "The DFT code and BoltzTraP2 26.3.1", "known_error": "In our tests against HSE06 with spin–orbit coupling, r²SCAN's mean masses were 8% off for the electrons of 12 semiconductors and 13% off for the holes of nine, which were mostly too light."}, "notes": ["A carrier's mass is the harmonic mean over directions.", "The distance to the next band is the least at one k-point, among the states within 0.1 eV of the edge."], "caution": "The crystal's structure or ground state is in some doubt; see the notes after the results.", "values": {"electron_mass_mₑ": 0.26, "electron_masses_by_direction_mₑ": {"along a": 0.18, "along c": 0.23, "along b": 0.56}, "electron_density_of_states_mass_mₑ": 0.27, "effective_density_of_conduction_states_at_300_K_per_cm3": 3.4e+18, "conduction_bottom_at": "Γ", "distance_to_the_next_conduction_band_eV": 0.32, "hole_mass_mₑ": 0.44, "hole_masses_by_direction_mₑ": {"along a": 0.23, "along c": 0.78, "along b": 0.87}, "hole_density_of_states_mass_mₑ": 0.48, "effective_density_of_valence_states_at_300_K_per_cm3": 8.4e+18, "valence_top_at": "Γ", "distance_to_the_next_valence_band_eV": 0.09}, "structure": {"cell": {"a": 7.134, "b": 9.409, "c": 7.241}, "sites": [["Sr", "8g", 0.25, 0.0302, 0.25], ["Ca", "4e", 0, 0.25, 0.9323], ["As", "4e", 0, 0.25, 0.516], ["N", "4a", 0, 0, 0]], "relaxed_in": "r²SCAN+rVV10", "starting_structure": "a calculated one, made by putting other elements into a structure from the Materials Project or the Crystallography Open Database and relaxing it with the learned potential PET-OMat"}, "ground_state": {"method": "r²SCAN+rVV10", "program": "dft", "energy_above_hull_meV_per_atom": 16, "magnetic_order": "none"}, "notes_on_the_results": {"notes": ["The remaining notes are on the crystal's structure and ground state.", "At its size, the gap in r²SCAN+rVV10 is typically 20 to 40% too narrow, by our tests, and can be under half the real one."]}, "run_times": {"this_property": ["r²SCAN+rVV10 single point with band energies (10 atoms, 108 k-points, bands at 38 k-points): 18 s on 4 vCPUs (AMD EPYC).", "r²SCAN+rVV10 single point with band energies, 5 runs (10 atoms, 108 k-points): from 10 s (bands at 320 k-points) to 16 s (bands at 106 k-points) on 16 vCPUs (AMD EPYC), summing to 62 s.", "BoltzTraP2, band interpolation and Boltzmann transport (10 atoms, 5 bands, 367 irreducible k-points): 17 s on 4 vCPUs (AMD EPYC).", "Together these used 19 vCPU-minutes."]}}